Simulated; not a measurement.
{"formula": "CuAu2InO6", "space_group": "C2/c", "property": "orbital make-up of the electronic states", "method": {"name": "r²SCAN+U+rVV10 (U = 3 eV on Cu), with Löwdin's projections of the states", "program": "our DFT code", "known_error": "In our tests on eleven compounds of Cr to Ni, VASP's U, which acts on other orbitals than our DFT code's, gave the d states 1 to 9 points more of the valence edge, in one made the lowest empty state another band's, and moved the d states' centre up by up to 0.4 eV and the anion's p down by up to 0.6 in the five where those were compared, while another choice of orbitals often changes a share by 10 to 60% of itself."}, "notes": ["Our DFT code projects the states on free atoms' orbitals, made orthogonal by Löwdin's method, and our own script averages over energy, so counts and shares are approximate.", "A shell's centre is the mean energy of the middle 80% of its filled states, over all its element's atoms, and its marks are the means around their 10% and 90% points. Its count includes its share of the bonds, so a formally empty shell has one too.", "What a shell has below the lowest energy that is counted, as in the 2s bands of N, O and F, is left out, so its count can be short.", "Energies are from the valence-band top, and states are counted down to −12 eV, or −17 for In 5s. A shell may have gaps between its marks, so its centre is a mean and needn't be a level. Weight in a distant band can pull a mark far out, and the centre too.", "The U lowers the filled states of the shell that it acts on and raises the empty ones, so these figures depend on its size.", "The shares of the highest filled and the lowest empty state are means over any states that are degenerate with them. Those within 0.3 eV can differ, since a flatter band nearby can outweigh that state.", "The rest of the states lies in shells that aren't named, such as most elements' outer s, or in no orbital, as between the atoms. Most metals' empty p shells aren't projected on, so their neighbours' counts and shares take in part of that weight.", "These states are calculated without spin–orbit coupling, which would split Au 5d and In 5p."], "structure": {"cell": {"a": 11.457, "b": 6.512, "c": 7.003, "beta": 103.88}, "sites": [["Cu", "4e", 0, 0.1211, 0.25], ["Au", "8f", 0.2469, 0.3653, 0.2445], ["In", "4e", 0, 0.6303, 0.25], ["O", "8f", 0.0691, 0.3318, 0.1351], ["O", "8f", 0.0792, 0.0898, 0.6484], ["O", "8f", 0.1953, 0.3879, 0.8589]], "relaxed_in": "r²SCAN+U+rVV10 (U = 3 eV on Cu)", "starting_structure": "a calculated one from the Alexandria database"}, "values": {"filled_shells": {"Cu 3d": {"electrons_per_atom": 9.1, "centre_eV": -4.03, "lower_mark_eV": -5.8, "upper_mark_eV": -2.1}, "Au 5d": {"electrons_per_atom": 8.7, "centre_eV": -4.0, "lower_mark_eV": -6.8, "upper_mark_eV": -1.2}, "In 5s": {"electrons_per_atom": 0.6, "centre_eV": -4.77, "lower_mark_eV": -7.2, "upper_mark_eV": -2.0}, "In 5p": {"electrons_per_atom": 0.7, "centre_eV": -3.83, "lower_mark_eV": -6.8, "upper_mark_eV": -1.1}, "O 2p": {"electrons_per_atom": 4.9, "centre_eV": -3.3, "lower_mark_eV": -6.6, "upper_mark_eV": -0.7}}, "shares_within_0.3_eV_of_the_valence_band_top_percent": {"O 2p": 66, "Au 5d": 26, "Cu 3d": 2, "In 5p": 1, "the rest": 4}, "shares_within_0.3_eV_of_the_conduction_band_bottom_percent": {"O 2p": 51, "Cu 3d": 33, "Au 5d": 6, "In 5p": 3, "the rest": 6}, "shares_of_the_highest_filled_state_percent": {"O 2p": 60, "Au 5d": 30, "In 5s": 1, "Cu 3d": 1, "the rest": 7}, "shares_of_the_lowest_empty_state_percent": {"O 2p": 47, "Cu 3d": 30, "Au 5d": 9, "In 5p": 5, "the rest": 9}}, "ground_state": {"method": "r²SCAN+U+rVV10", "program": "our DFT code", "energy_above_hull_meV_per_atom": 64, "magnetic_order": "none"}, "notes_on_the_results": {"notes": ["The remaining notes are on the crystal's structure and ground state.", "r²SCAN+U+rVV10 puts Cu's and Ag's filled d levels too high, so such a compound's gap is typically 0.8 to 1.5 eV too narrow, and can close."]}, "run_times": {"this_property": ["Our DFT code, r²SCAN+U+rVV10 single point with density of states (20 atoms, 180 k-points, 800-point k-mesh for the density of states): 68 s on 16 vCPUs (AMD EPYC)."]}}